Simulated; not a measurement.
{"fragment": "Al(CH3)", "formula": "AlCH3", "covered_by": "Al*, 13 in the cell, or 14.3 a nm²", "face": "CoAl(110)", "about": "Part of a network of reactions for the thermal atomic layer deposition of CoAl on itself. The slab was cut from the crystal at rev-vdW-DF2's lattice (a = 2.839 Å), and is 6.2 Å thick, with its lowest 50% of atoms held and Al and Co outermost. It's the face that NiAl and RhAl have lowest in rev-vdW-DF2, and its surface energy is 5% above that of CoAl's own lowest, (210), at the middle of the film's range of chemical potentials. In rev-vdW-DF2's tests of this slab with Cl, CO and an adatom, a finer k-mesh than the energies' moved an energy of adsorption by up to 0.02 eV (0.8%), a wider cell (where the site was the same) by 0.006 eV (0.3%), and more held layers by 0.04 eV (1.9%), where the percentages are of those energies' mean size. The clean slab has no moment in rev-vdW-DF2, but r²SCAN+rVV10 has a magnetic state that is 41 meV an atom lower, which isn't used.", "method": "Plane-wave PAW DFT in our DFT code. rev-vdW-DF2 made the structures and vibrations, from starts that learned potentials proposed, and r²SCAN+rVV10, optB88-vdW and RPBE are single points on those structures. optB88-vdW is close kin to rev-vdW-DF2, so their agreement shows little. RPBE has no dispersion, so it binds large fragments too weakly, to the slab and to each other. A star marks what is adsorbed. Energies are electronic, with no zero-point energy unless they say so. PET-MAD ran with D3 dispersion. The slab is Al32Co32, with its lowest 32 atoms held, in a cell of 0.91 nm² by 25 Å, with a dipole correction. Its k-mesh is 2×2 shifted for structures and 3×3 shifted for energies, which are extrapolated from a Gaussian smearing of 0.2 eV. Each energy had a search for lower electronic states. rev-vdW-DF2's also tested for a magnet, and the other methods have spin only where it found one. In a bond or a structure the slab's atoms are marked (s) and the layer's (l), and z is from the slab's highest atom under the layer alone. Atoms count as bonded within 1.22 times the sum of their covalent radii plus 0.1 Å, and hollows of different stacking aren't told apart. Wavenumbers are with the slab held still, so by the reduced mass the stretch of a bond to one of its atoms is too low, by up to about half where that atom is much the lighter. The layer is held still too, so the stretch of a heavy atom's bond to one of its light atoms can be several times too low. The layer serves as the surface. Its atoms stay near their places in the lowest arrangement found in which all touch the slab, and none of the slab's moves by over about 1.8 Å. Each energy is taken against that layer alone. Whatever the equation names is added to the whole layer. Whether such a layer would form, or last at a process's temperature, isn't tested here.", "the_layer_alone_in_rev-vdW-DF2": {"copies_by_their_bonds": {"Al to 2 Al and 2 Co": 8, "Al to 2 Al": 3, "no bond to the slab": 2}, "contacts_of_bonding_length_between_copies": {"Al–Al": 30}}, "known_errors": ["Against 9 binding energies of H, O and small molecules on Ru, Rh and Ir, derived from measurements, the mean absolute error was 0.33 eV (29% of the mean size) in rev-vdW-DF2, 0.49 (43%) in r²SCAN+rVV10, 0.33 (29%) in optB88-vdW and 0.29 (25%) in RPBE. In rev-vdW-DF2, all of them were too strong. RPBE's error is mostly that of NH₃ and two alkanes, which it binds too weakly or not at all. In rev-vdW-DF2, 7 differences between them of over 0.2 eV (0.61 on average) were 25% off, and 100% had the right sign. So rev-vdW-DF2 missed our pass mark (0.2 eV and 25%, with differences under 50% off and 85% right in sign). Trends between faces are barely tested. No measured case had a halogen, a precursor or a large ligand, or was on Mo or a compound.", "In all 26 whole reactions that were checked against tabulated enthalpies (of metal halides, carbonyls and RuO₄), all four methods put the way from the gaseous precursor to the film too far uphill, by a mean 1.6 to 1.9 eV a molecule (47% to 57% of the mean size). Their spread doesn't show this error, and how it's shared among the steps is unknown.", "That check is of clean faces. Among spectators only two values were checked, water's binding among O on Ru and CO's barrier to burning among O on Rh (with 0.44 of a layer, against the measured 0.5), and the mean absolute error was 0.18 eV (20% of the mean size) in rev-vdW-DF2, 0.33 (37%) in r²SCAN+rVV10, 0.18 (21%) in optB88-vdW and 0.27 (30%) in RPBE. These are too few for a pass.", "A lower arrangement may exist. A fragment that is no step's reactant has seldom had such a start.", "Of 161 random states and tops on covered faces, a search twice as long from another seed found one lower by over 0.1 eV for 29 (18%), by 1.12 eV at most, and only a higher one for 25. It found one for 1 of the 2 that had none.", "In 14 random cases with no spin in the narrower cells, VASP's r²SCAN+rVV10 gave the saddles' heights over their two ends within 0.008 eV of this program's on average (1.0% of their mean size), and 0.04 eV at worst."], "search": "The learned potential PET-MAD relaxed 40 starts, and then 16 changes to the lowest. Another learned potential relaxed the lowest again, with more starts. DFT relaxed 3 of the proposed structures.", "reaction": "Al(solid) + CH4(g) → Al(CH3)* + 0.5 H2(g)", "its_energy_eV": {"covered": {"rev-vdW-DF2": -0.13, "r²SCAN+rVV10": -0.12, "optB88-vdW": -0.17, "RPBE": 0.05, "range": "0.22 eV, 187% of their mean size (0.05 eV without RPBE)", "signs": "differ, but only by RPBE's"}, "clean": {"rev-vdW-DF2": -0.93, "r²SCAN+rVV10": -1.01, "optB88-vdW": -1.01, "RPBE": -0.63}}, "rise_from_the_clean_face_eV": {"rev-vdW-DF2": 0.8, "r²SCAN+rVV10": 0.89, "optB88-vdW": 0.84, "RPBE": 0.67, "range": "0.22 eV, 27% of their mean size (0.09 eV without RPBE)", "signs": "agree"}, "in_rev-vdW-DF2": {"bonded": "Al to 6 Al", "bonded_on_the_clean_face": "Al to 2 Al and 2 Co", "bonds_to_the_slab_Å": {"Al1–Al(l)": [2.84, 2.84, 2.85, 2.85, 3.01, 3.01]}, "own_bonds_Å": {"Al1–C2": 1.98, "C2–H3": 1.1, "C2–H4": 1.1, "C2–H5": 1.1}, "bader_charge_e": 0.27, "bader_charges_e": {"Al1": 0.98, "C2": -0.7, "H3": -0.01, "H4": -0.0, "H5": -0.0}, "work_function_eV": {"the_layer_alone": 4.09, "with_it": 4.14}, "wavenumbers_cm-1": "13 84 95 138 153 164 597 631 637 1156 1395 1398 2926 3006 3009", "structure_Å": "Al1 0.00 0.00 3.38; C2 0.00 0.00 5.36; H3 0.71 0.75 5.75; H4 0.30 -0.99 5.75; H5 -1.00 0.23 5.76; Al(l) -1.64 -2.32 2.40; Al(l) 0.97 -2.29 1.99; Al(l) 1.64 2.32 2.39; Al(l) 2.48 -0.16 2.00; Al(l) -2.49 0.15 1.99; Al(l) -0.97 2.28 2.00"}, "run_times": ["a search for a fragment's layers with the learned potential PET-MAD (84 atoms): 1,540 s on 16 vCPUs (AMD EPYC).", "anneals by molecular dynamics, and relaxations with a learned potential, and not DFT (77 atoms): 107 s on one shared H100.", "relaxations with a learned potential, and not DFT, 2 runs (77 to 82 atoms): 1 to 16 s each on one shared H100.", "rev-vdW-DF2 relaxation of a slab in our DFT code, 7 runs (77 to 82 atoms): 40 to 631 s each on 16 vCPUs (AMD EPYC, Intel Xeon).", "rev-vdW-DF2 single point on a slab in our DFT code, with a search for lower electronic states, 4 runs (77 to 82 atoms): 25 to 616 s each on 16 vCPUs (AMD EPYC, Intel Xeon).", "a search for a fragment's poses with the learned potential PET-MAD (82 atoms): 139 s on 16 vCPUs (AMD EPYC).", "r²SCAN+rVV10 single point on a slab in our DFT code, with a search for lower electronic states, 2 runs (77 to 82 atoms): 81 to 115 s each on 16 vCPUs (AMD EPYC).", "optB88-vdW single point on a slab in our DFT code, with a search for lower electronic states, 2 runs (77 to 82 atoms): 29 to 36 s each on 16 vCPUs (AMD EPYC).", "RPBE single point on a slab in our DFT code, with a search for lower electronic states, 2 runs (77 to 82 atoms): 26 to 29 s each on 16 vCPUs (AMD EPYC).", "rev-vdW-DF2 force constants of an adsorbate by finite differences in our DFT code (82 atoms): 315 s on 16 vCPUs (AMD EPYC)."]}